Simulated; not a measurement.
{"material": "amorphous Si₁O₁.₇₁N₀.₁₉ on monolayer MoS₂", "family": "amorphous insulators on monolayer channels", "design": {"channel": "MoS2", "host": "Si", "guest": null, "share": 0.4, "nitrogen": 0.1}, "what": "one periodic stack of amorphous Si₁O₁.₇₁N₀.₁₉ and monolayer MoS₂, with two interfaces", "formula": "Mo12H8N8O80S24Si44", "method": "A stack is periodic, with one perfect trigonal prismatic sheet of 12 formula units between the two faces of a film of the insulator. The film was melted and quenched alone by the learned potential PET-MAD, with every mass set to 25 u, and four hydrogens on each face, which extra anions balance (two H₂O in an oxide). Restraints kept it within 21 Å, the anions apart, and each hydrogen on an anion near its face. That potential, with D3's dispersion, laid the sheet on the film and set the stack's height. Then r²SCAN+rVV10 relaxed its atoms for up to about eight steps at Γ, and r²SCAN at one other k-point lined up the sheet and the film's middle by the potentials at their atoms. The insulator's edges are medians over 6 cells of the glass alone, which PET-MAD quenched and r²SCAN relaxed. They are from PBE0 with 1/ε∞ of exact exchange, in one snapshot of PET-MAD's zero-point and 300 K vibrations. The sheet is cut from the 2H crystal, as r²SCAN+rVV10 relaxes that. Its edges are the free sheet's in HSE06, each moved as spin–orbit coupling moves r²SCAN's. The code is our DFT code, but for the crystal, the spin–orbit shifts and the glass's ε∞, which are VASP's.", "check_against_measurements": {"summary": "This method failed its check, against 20 barriers for holes by photoemission on MoS₂ and WS₂ of one or more layers. A change of insulator was 1.31 eV off (root mean square), where 0.5 was allowed and predicting no change gives 1.28. The values were 1.0 eV off, and the worst, one each of TiO₂ and ZnO, 2.5 eV. Three changes of channel on silica were 0.95 eV off, against 0.57. Six conduction edges by internal photoemission were from 0.4 eV too low to 1.4 eV too high. These figures are from before hydrogen was tethered to the anions in the melt. The channel's gap, which the barrier for electrons subtracts, is unchecked, as are the density, the permittivity and the bonds.", "properties": {}}, "caveats": ["The barriers rest on the dipoles of the film's faces, which the potential and the assumed amount of hydrogen set, and the standard errors leave that out. The potential feels no long-range field, and nothing keeps a film unpolarised. So a stack's barriers are for the film's middle, between faces whose own can differ by 2 eV. An insulator that is grown on a sheet may meet it quite differently, and its screening of the sheet's gap isn't included.", "A stack has a gap if r²SCAN gives it over 0.3 eV at its one k-point. The others are averaged in, and the mean is unsound if they are the majority.", "By our own rule, a cell is partly crystallised if its cations' strongest Bragg peak is over half a perfect crystal's. Glassy ones have 0.15 to 0.4 of it, and some lie between.", "The hybrid's gaps of these glasses can miss those of real films by about 2 eV either way. Silica's is 9.9 eV against a measured 8.9 (Afanas'ev and Stesmans, 2000).", "The quick quench leaves defects in some films, such as molecules of water, or silicon with under four anions."], "against_photoemission": "This very pair wasn't compared. In the check's SiO₂ on monolayer MoS₂, the insulator's conduction edge over the channel's valence edge is 1.41 eV above one group's measured value. In the check's SiO₂ on multilayer MoS₂, the insulator's conduction edge over the channel's valence edge is 0.97 eV above one group's measured value. Nitrogen moves the valence edge, and this design may miss by another amount.", "this_stack": {"electron_barrier_ev": 3.358, "hole_barrier_ev": 3.1, "r2scan_gap_at_one_k_point_ev": 2.118}, "mean_of_all_stacks": {"electron_barrier_ev": 3.28, "hole_barrier_ev": 3.178, "percent_with_a_gap": 87.5}, "partly_crystallised": false, "strongest_bragg_peak_of_the_cations": 0.254, "closest_pair_across_without_hydrogen": {"atoms": "S–O", "angstrom": 2.93}, "hydrogens_on_no_anion": 0, "oxygens_with_two_or_more_hydrogens": 0, "silicons_with_under_four_anions": 3, "quench_ps": 13.8, "structure_from_learned_potential": {"lattice_angstrom": [[11.0, 0.0, 0.0], [-5.5, 9.526, 0.0], [0.0, 0.0, 28.12]], "sites_fractional": [["Mo", 0.1815, 0.6688, 0.0541], ["S", 0.8471, 0.3345, 0.9992], ["S", 0.8479, 0.3352, 0.1097], ["Mo", 0.3479, 0.0017, 0.0546], ["S", 0.0134, 0.6679, 0.9997], ["S", 0.0148, 0.6688, 0.1095], ["Mo", 0.1806, 0.168, 0.055], ["S", 0.8488, 0.836, 0.9986], ["S", 0.8474, 0.8353, 0.1094], ["Mo", 0.3487, 0.502, 0.0541], ["S", 0.015, 0.1688, 0.9991], ["S", 0.0134, 0.1686, 0.1098], ["Mo", 0.5151, 0.8349, 0.0536], ["S", 0.181, 0.5014, 0.9989], ["S", 0.1806, 0.5015, 0.109], ["Mo", 0.5157, 0.3351, 0.0549], ["S", 0.1818, 0.0028, 0.9995], ["S", 0.1811, 0.0017, 0.1101], ["Mo", 0.6828, 0.6686, 0.0535], ["S", 0.3485, 0.3342, 0.0], ["S", 0.3482, 0.336, 0.1101], ["Mo", 0.8481, 0.0018, 0.0541], ["S", 0.5152, 0.668, 0.9982], ["S", 0.518, 0.6693, 0.1082], ["Mo", 0.6813, 0.1683, 0.0546], ["S", 0.348, 0.8359, 0.9989], ["S", 0.3483, 0.835, 0.1093], ["Mo", 0.8469, 0.5008, 0.0545], ["S", 0.5147, 0.1681, 0.9995], ["S", 0.5145, 0.1681, 0.11], ["Mo", 0.0145, 0.8358, 0.0545], ["S", 0.6814, 0.5008, 0.999], ["S", 0.6821, 0.5033, 0.1097], ["Mo", 0.0136, 0.3344, 0.0542], ["S", 0.6818, 0.0027, 0.9989], ["S", 0.6808, 0.0008, 0.1092], ["O", 0.8263, 0.725, 0.3297], ["Si", 0.4989, 0.4214, 0.7543], ["O", 0.2445, 0.7463, 0.4046], ["O", 0.1149, 0.8694, 0.444], ["Si", 0.5678, 0.2506, 0.4768], ["Si", 0.2111, 0.8011, 0.4537], ["O", 0.1067, 0.3047, 0.7262], ["O", 0.2618, 0.6218, 0.2834], ["O", 0.6748, 0.0863, 0.3077], ["N", 0.237, 0.7443, 0.6185], ["O", 0.2085, 0.5224, 0.4513], ["O", 0.7748, 0.6307, 0.5503], ["O", 0.6507, 0.4101, 0.4991], ["O", 0.8054, 0.997, 0.6402], ["O", 0.3996, 0.58, 0.8496], ["Si", 0.0493, 0.7283, 0.8512], ["O", 0.8904, 0.6269, 0.7227], ["O", 0.4435, 0.0482, 0.5803], ["Si", 0.101, 0.2499, 0.6725], ["O", 0.5275, 0.0953, 0.6763], ["O", 0.6168, 0.1298, 0.4785], ["O", 0.0434, 0.1005, 0.3136], ["O", 0.2974, 0.1708, 0.5889], ["Si", 0.7214, 0.6249, 0.3705], ["Si", 0.9103, 0.939, 0.6529], ["Si", 0.7875, 0.2556, 0.3103], ["Si", 0.5451, 0.0467, 0.6224], ["Si", 0.0525, 0.2461, 0.3318], ["O", 0.3144, 0.335, 0.892], ["Si", 0.2518, 0.7146, 0.7752], ["O", 0.5595, 0.3304, 0.8964], ["Si", 0.0964, 0.3768, 0.7758], ["O", 0.7893, 0.5616, 0.4089], ["Si", 0.0708, 0.0552, 0.2617], ["Si", 0.5822, 0.256, 0.6911], ["O", 0.7036, 0.3617, 0.8188], ["O", 0.5379, 0.3133, 0.6454], ["Si", 0.3365, 0.4133, 0.8406], ["O", 0.663, 0.791, 0.8399], ["O", 0.9418, 0.2718, 0.3011], ["O", 0.1546, 0.7755, 0.8966], ["Si", 0.3844, 0.7376, 0.6188], ["Si", 0.7974, 0.7012, 0.7328], ["O", 0.2125, 0.3229, 0.5464], ["O", 0.5093, 0.8551, 0.2563], ["O", 0.2115, 0.3644, 0.3173], ["Si", 0.5608, 0.7434, 0.5371], ["N", 0.9331, 0.3297, 0.7926], ["N", 0.8463, 0.9746, 0.4261], ["O", 0.1933, 0.9724, 0.5282], ["Si", 0.3405, 0.0886, 0.5513], ["Si", 0.6031, 0.4714, 0.6264], ["Si", 0.2264, 0.5927, 0.3988], ["O", 0.2349, 0.7568, 0.7202], ["O", 0.4582, 0.59, 0.2828], ["O", 0.5662, 0.8997, 0.4203], ["Si", 0.8509, 0.1469, 0.6161], ["N", 0.4646, 0.3911, 0.8134], ["O", 0.7594, 0.0554, 0.2243], ["O", 0.5637, 0.621, 0.5033], ["O", 0.3614, 0.6329, 0.6667], ["O", 0.4135, 0.7789, 0.7961], ["O", 0.7095, 0.1549, 0.6081], ["O", 0.619, 0.4632, 0.3492], ["O", 0.0554, 0.4337, 0.5337], ["O", 0.6473, 0.7101, 0.3936], ["O", 0.5604, 0.871, 0.5091], ["O", 0.0808, 0.5019, 0.369], ["O", 0.7165, 0.6767, 0.2407], ["Si", 0.6196, 0.5202, 0.5282], ["O", 0.8387, 0.7864, 0.7816], ["O", 0.5483, 0.5597, 0.6569], ["O", 0.487, 0.8357, 0.8867], ["O", 0.7387, 0.8874, 0.2965], ["O", 0.8303, 0.8163, 0.6922], ["Si", 0.6929, 0.3994, 0.3861], ["Si", 0.949, 0.3676, 0.3953], ["O", 0.772, 0.54, 0.6377], ["Si", 0.0522, 0.2835, 0.5336], ["O", 0.0148, 0.5457, 0.6696], ["O", 0.1595, 0.7662, 0.8068], ["O", 0.1109, 0.0947, 0.455], ["O", 0.9372, 0.8655, 0.6066], ["Si", 0.4071, 0.6882, 0.252], ["O", 0.9921, 0.2227, 0.4818], ["Si", 0.3871, 0.5008, 0.6743], ["O", 0.9742, 0.267, 0.6488], ["Si", 0.8686, 0.4133, 0.8175], ["O", 0.1773, 0.1461, 0.2248], ["O", 0.7028, 0.5819, 0.854], ["O", 0.4216, 0.184, 0.505], ["O", 0.9438, 0.7944, 0.8585], ["O", 0.0548, 0.0816, 0.6701], ["O", 0.3823, 0.6499, 0.1963], ["O", 0.936, 0.8771, 0.511], ["O", 0.9602, 0.8907, 0.2565], ["N", 0.5051, 0.44, 0.5747], ["O", 0.3838, 0.452, 0.7292], ["N", 0.2652, 0.3555, 0.6431], ["Si", 0.1703, 0.6818, 0.6699], ["O", 0.5713, 0.2839, 0.4204], ["Si", 0.8068, 0.791, 0.2809], ["Si", 0.5307, 0.9592, 0.4698], ["O", 0.7504, 0.339, 0.271], ["O", 0.9388, 0.4207, 0.4487], ["Si", 0.3145, 0.5303, 0.3158], ["O", 0.3671, 0.913, 0.4727], ["N", 0.0051, 0.2424, 0.3901], ["O", 0.1857, 0.5482, 0.7713], ["O", 0.6444, 0.5663, 0.7436], ["O", 0.1198, 0.6728, 0.4907], ["O", 0.934, 0.1639, 0.567], ["N", 0.7948, 0.3296, 0.3654], ["Si", 0.6059, 0.4143, 0.8468], ["O", 0.5216, 0.891, 0.6272], ["O", 0.7106, 0.8203, 0.5639], ["Si", 0.3201, 0.3271, 0.5873], ["Si", 0.9868, 0.1277, 0.437], ["Si", 0.0767, 0.5109, 0.4832], ["O", 0.9489, 0.5568, 0.8474], ["O", 0.7528, 0.3511, 0.6982], ["Si", 0.6914, 0.8649, 0.4126], ["Si", 0.669, 0.9703, 0.2709], ["O", 0.1872, 0.3419, 0.8142], ["O", 0.3517, 0.5918, 0.3695], ["Si", 0.4941, 0.7481, 0.8414], ["Si", 0.7835, 0.7417, 0.8354], ["Si", 0.0879, 0.9577, 0.4847], ["O", 0.5057, 0.2847, 0.7353], ["Si", 0.8563, 0.5117, 0.6808], ["O", 0.4268, 0.6736, 0.573], ["Si", 0.8465, 0.8007, 0.5581], ["H", 0.3286, 0.5512, 0.1891], ["H", 0.626, 0.6027, 0.2517], ["H", 0.7307, 0.0167, 0.1928], ["H", 0.7441, 0.3093, 0.2385], ["H", 0.4683, 0.312, 0.9075], ["H", 0.1142, 0.7679, 0.9277], ["H", 0.2428, 0.3301, 0.9128], ["H", 0.3994, 0.8345, 0.891]]}, "structure_after_r2scan": {"lattice_angstrom": [[11.0, 0.0, 0.0], [-5.5, 9.526, 0.0], [0.0, 0.0, 28.12]], "sites_fractional": [["Mo", 0.2039, 0.6969, 0.0552], ["S", 0.8681, 0.3623, 0.9993], ["S", 0.8704, 0.3624, 0.1106], ["Mo", 0.3696, 0.0296, 0.0556], ["S", 0.0359, 0.697, 0.0009], ["S", 0.0369, 0.6962, 0.111], ["Mo", 0.2033, 0.1965, 0.0557], ["S", 0.8713, 0.8635, 0.9997], ["S", 0.87, 0.8636, 0.1111], ["Mo", 0.3711, 0.5299, 0.055], ["S", 0.0374, 0.1957, 0.9991], ["S", 0.0361, 0.1974, 0.1103], ["Mo", 0.5368, 0.8626, 0.0552], ["S", 0.2042, 0.5303, 0.9992], ["S", 0.201, 0.5269, 0.1093], ["Mo", 0.5373, 0.3631, 0.0557], ["S", 0.2035, 0.03, 0.0], ["S", 0.2036, 0.0308, 0.1116], ["Mo", 0.7045, 0.6965, 0.055], ["S", 0.3712, 0.3628, 0.0004], ["S", 0.3701, 0.3635, 0.1112], ["Mo", 0.8706, 0.0299, 0.0551], ["S", 0.5377, 0.6965, 0.9993], ["S", 0.539, 0.6963, 0.1101], ["Mo", 0.7032, 0.1961, 0.0554], ["S", 0.3704, 0.8637, 0.9997], ["S", 0.3702, 0.863, 0.1107], ["Mo", 0.8693, 0.5289, 0.0554], ["S", 0.5362, 0.1957, 0.0003], ["S", 0.5368, 0.1961, 0.1112], ["Mo", 0.0372, 0.8643, 0.0559], ["S", 0.7032, 0.5289, 0.9997], ["S", 0.704, 0.5303, 0.1111], ["Mo", 0.0355, 0.3619, 0.0542], ["S", 0.7032, 0.0295, 0.9998], ["S", 0.7039, 0.0294, 0.111], ["O", 0.8311, 0.7148, 0.3363], ["Si", 0.4956, 0.4119, 0.7538], ["O", 0.2458, 0.7438, 0.4042], ["O", 0.1114, 0.862, 0.4433], ["Si", 0.5644, 0.241, 0.4787], ["Si", 0.2107, 0.7973, 0.4532], ["O", 0.1019, 0.299, 0.7244], ["O", 0.2627, 0.6412, 0.2829], ["O", 0.6765, 0.0797, 0.3095], ["N", 0.2357, 0.7341, 0.6181], ["O", 0.208, 0.5171, 0.4494], ["O", 0.7724, 0.6246, 0.5498], ["O", 0.6501, 0.4002, 0.5008], ["O", 0.8022, 0.99, 0.6383], ["O", 0.3945, 0.5687, 0.8488], ["Si", 0.0454, 0.7195, 0.8499], ["O", 0.8869, 0.6194, 0.7216], ["O", 0.4373, 0.0367, 0.5806], ["Si", 0.0976, 0.2428, 0.6712], ["O", 0.5264, 0.0853, 0.676], ["O", 0.6161, 0.1223, 0.4801], ["O", 0.0165, 0.104, 0.3044], ["O", 0.2917, 0.1604, 0.5896], ["Si", 0.719, 0.617, 0.376], ["Si", 0.9064, 0.9317, 0.6518], ["Si", 0.7745, 0.253, 0.3122], ["Si", 0.5424, 0.0374, 0.6219], ["Si", 0.0407, 0.2494, 0.3267], ["O", 0.3052, 0.321, 0.8908], ["Si", 0.2475, 0.7058, 0.7744], ["O", 0.5568, 0.3289, 0.8974], ["Si", 0.0914, 0.3681, 0.7748], ["O", 0.7818, 0.5503, 0.4147], ["Si", 0.9951, 0.044, 0.2501], ["Si", 0.5795, 0.246, 0.6908], ["O", 0.6982, 0.3495, 0.8197], ["O", 0.5356, 0.3018, 0.6446], ["Si", 0.3312, 0.4022, 0.8398], ["O", 0.6581, 0.7805, 0.839], ["O", 0.9323, 0.2873, 0.2995], ["O", 0.1486, 0.7615, 0.8956], ["Si", 0.3832, 0.7284, 0.6185], ["Si", 0.7931, 0.6931, 0.7317], ["O", 0.209, 0.3102, 0.5451], ["O", 0.5262, 0.8614, 0.2542], ["O", 0.198, 0.369, 0.3105], ["Si", 0.5563, 0.7328, 0.5362], ["N", 0.9275, 0.3164, 0.7925], ["N", 0.8488, 0.9715, 0.4223], ["O", 0.1886, 0.9649, 0.5273], ["Si", 0.3347, 0.0784, 0.552], ["Si", 0.5998, 0.46, 0.6258], ["Si", 0.2236, 0.5892, 0.3974], ["O", 0.2307, 0.7489, 0.7194], ["O", 0.4433, 0.5873, 0.2769], ["O", 0.5679, 0.899, 0.4192], ["Si", 0.8479, 0.1393, 0.6137], ["N", 0.4604, 0.3807, 0.8128], ["O", 0.8091, 0.0246, 0.2391], ["O", 0.5597, 0.6099, 0.5028], ["O", 0.3648, 0.6267, 0.6666], ["O", 0.4087, 0.7674, 0.7951], ["O", 0.7059, 0.1473, 0.6065], ["O", 0.615, 0.4577, 0.3532], ["O", 0.058, 0.4274, 0.5327], ["O", 0.6428, 0.7015, 0.3972], ["O", 0.552, 0.8572, 0.5074], ["O", 0.0753, 0.5023, 0.3688], ["O", 0.7007, 0.6538, 0.2502], ["Si", 0.6171, 0.5115, 0.5282], ["O", 0.8344, 0.7793, 0.7802], ["O", 0.5462, 0.5482, 0.6567], ["O", 0.4809, 0.8234, 0.8857], ["O", 0.7207, 0.8597, 0.3092], ["O", 0.826, 0.8075, 0.6906], ["Si", 0.686, 0.391, 0.3899], ["Si", 0.9466, 0.3652, 0.3954], ["O", 0.7692, 0.5302, 0.6366], ["Si", 0.0506, 0.2752, 0.5315], ["O", 0.0113, 0.537, 0.6694], ["O", 0.1567, 0.759, 0.8059], ["O", 0.1106, 0.0896, 0.4531], ["O", 0.9343, 0.8599, 0.6051], ["Si", 0.4034, 0.6983, 0.2494], ["O", 0.9942, 0.2189, 0.479], ["Si", 0.3852, 0.4917, 0.6738], ["O", 0.9721, 0.2596, 0.6461], ["Si", 0.8632, 0.4021, 0.8167], ["O", 0.081, 0.1253, 0.2069], ["O", 0.7009, 0.5735, 0.852], ["O", 0.418, 0.1758, 0.5064], ["O", 0.9407, 0.7862, 0.8569], ["O", 0.0503, 0.074, 0.6693], ["O", 0.3712, 0.6754, 0.1938], ["O", 0.9323, 0.8719, 0.5094], ["O", 0.9374, 0.8784, 0.2589], ["N", 0.5018, 0.4299, 0.5745], ["O", 0.3801, 0.4417, 0.7287], ["N", 0.2623, 0.3478, 0.6423], ["Si", 0.1659, 0.6745, 0.669], ["O", 0.5625, 0.2724, 0.4225], ["Si", 0.7982, 0.7724, 0.288], ["Si", 0.5289, 0.9528, 0.4694], ["O", 0.7176, 0.3208, 0.2735], ["O", 0.9387, 0.417, 0.4491], ["Si", 0.304, 0.5342, 0.3117], ["O", 0.3665, 0.9117, 0.4716], ["N", 0.0035, 0.2415, 0.3869], ["O", 0.1786, 0.5389, 0.7702], ["O", 0.6414, 0.5567, 0.7432], ["O", 0.1235, 0.6687, 0.4905], ["O", 0.929, 0.1555, 0.5641], ["N", 0.7882, 0.3246, 0.3677], ["Si", 0.602, 0.4057, 0.8466], ["O", 0.5211, 0.8825, 0.6259], ["O", 0.7072, 0.814, 0.5621], ["Si", 0.3168, 0.3177, 0.5867], ["Si", 0.9884, 0.125, 0.4336], ["Si", 0.0785, 0.5063, 0.4827], ["O", 0.9446, 0.5482, 0.8447], ["O", 0.7501, 0.3428, 0.6979], ["Si", 0.6921, 0.8624, 0.411], ["Si", 0.6761, 0.9559, 0.2793], ["O", 0.1833, 0.3324, 0.8124], ["O", 0.3455, 0.5874, 0.366], ["Si", 0.4892, 0.7368, 0.8405], ["Si", 0.7801, 0.7338, 0.8341], ["Si", 0.0847, 0.9524, 0.4833], ["O", 0.5028, 0.2755, 0.7346], ["Si", 0.8527, 0.503, 0.6801], ["O", 0.4242, 0.6629, 0.5727], ["Si", 0.8435, 0.7948, 0.5566], ["H", 0.2871, 0.5919, 0.1835], ["H", 0.6043, 0.5903, 0.2594], ["H", 0.807, 0.0672, 0.2091], ["H", 0.6241, 0.2724, 0.261], ["H", 0.4638, 0.307, 0.9077], ["H", 0.108, 0.7544, 0.9267], ["H", 0.2205, 0.2965, 0.908], ["H", 0.3943, 0.8248, 0.8896]]}, "definitions": "The barrier for holes is the channel's valence edge less the insulator's, and that for electrons is the insulator's conduction edge less the channel's. By our own rule, the glass's valence edge passes over one filled level for every 20 anions, which in oxides usually puts it 0.2 to 0.7 eV under the highest, and with nitrogen can put it further. Its conduction edge passes over up to as many empty levels that are spread over fewer than ten atoms.", "run_times": ["r²SCAN and HSE06 on the channel in our DFT code, 2 runs (3 to 12 atoms): 8 to 30 s each on 16 vCPUs (AMD EPYC, Intel Xeon).", "melt, quench and vibrations of the glass with PET-MAD, 6 runs (119 atoms): 1,652 to 2,579 s each on 4 vCPUs (AMD EPYC).", "r²SCAN relaxation of the glass in our DFT code, 6 runs (119 atoms): 101 to 241 s each on 16 vCPUs (AMD EPYC, Intel Xeon).", "levels of the glass in our DFT code, once with HSE06 and twice with dielectric-dependent PBE0, 6 runs (119 atoms): 208 to 285 s each on 16 vCPUs (AMD EPYC).", "melt and quench of the film with PET-MAD, 16 runs (140 atoms): 854 to 2,602 s each on 4 vCPUs (AMD EPYC, Intel Xeon).", "relaxation of the sheet on the film with PET-MAD and D3, 16 runs (176 atoms): 262 to 558 s each on 4 vCPUs (Intel Xeon).", "r²SCAN+rVV10 relaxation of the stack in our DFT code, 16 runs (176 atoms): 67 to 221 s each on 16 vCPUs (AMD EPYC, Intel Xeon)."]}